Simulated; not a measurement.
{"formula": "NaLi2TlCl6", "space_group": "R3", "property": "refractive index and optical absorption", "method": {"name": "r²SCAN by independent particles, moved to HSE06's gap, without excitons, local fields, phonons or spin–orbit coupling", "program": "dft", "known_error": "In our tests on 54 crystals with direct gaps over 1.2 eV, it missed the refractive index measured below the gap by 3% on average, while Abbe numbers were about a quarter too high, and absorption near the edge was often only half the measured."}, "notes": ["If p, d or f levels of Tl form a band edge, spin–orbit coupling mixes them, which can brighten a weak or forbidden transition, though not one that parity forbids.", "The onsets share the error of HSE06's gap. In our tests on 150 semiconductors to which it gave 1 to 4 eV, HSE06 missed the measured gap by 0.3 eV on average, and was up to about 1 eV too narrow in ionic ones.", "The remaining notes are on the crystal's structure and ground state.", "The gap of a halide in r²SCAN is typically 25 to 35% too narrow, by our tests."], "structure": {"cell": {"a": 6.58, "c": 18.094}, "sites": [["Na", "3a", 0, 0, 0], ["Li", "3a", 0, 0, 0.2006], ["Li", "3a", 0, 0, 0.7025], ["Tl", "3a", 0, 0, 0.5094], ["Cl", "9b", 0.0156, 0.3437, 0.773], ["Cl", "9b", 0.0456, 0.7002, 0.2703]], "relaxed_in": "r²SCAN", "starting_structure": "a calculated one from the Alexandria database"}, "values": {"refractive_index_at_long_wavelengths": 1.83, "electronic_permittivity": 3.34, "refractive_index_at_589_nm": 1.89, "refractive_index_at_589_nm_by_polarisation": {"across c": 1.89, "along c": 1.88}, "birefringence_at_long_wavelengths": 0.013, "birefringence_at_589_nm": 0.014, "abbe_number": 18, "onset_of_direct_absorption_at_1_per_μm_eV": 3.6, "onset_above_band_gap_eV": 0.05, "onset_of_direct_absorption_at_10_per_μm_eV": 3.83, "direct_absorption_at_589_nm_per_μm": 0, "efficiency_of_an_ideal_solar_cell_0.5_μm_thick_by_direct_absorption_percent": 0.9}, "ground_state": {"method": "r²SCAN", "program": "dft", "energy_above_hull_meV_per_atom": 10, "magnetic_order": "none"}, "notes_on_the_results": {"notes": ["Every transition is moved up by 0.79 eV, which makes the least direct gap 3.59 eV, as in HSE06. The band gap in HSE06 is 3.55 eV, and without phonons nothing is absorbed between the two.", "The transition across r²SCAN's least direct gap, at Γ, is weak: its Kane energy 2|p|²/m is 0.66 eV, as a mean over polarisations (0.99 across c and 0.00 along c). That is summed over the 2 transitions within about 0.03 eV of the lowest. The first transition at that point whose mean Kane energy is 1 eV or more lies 0.46 eV higher.", "The polarisations' onsets lie close together: their spread, from where one reaches 1 per μm to where all do, is 0.04 eV.", "Up to 11 eV, the mean ε₂, smoothed by 0.1 eV, has peaks of 2.2 at 4.3 eV, 4.6 at 6.1 eV and 5.3 at 9.2 eV."]}, "run_times": {"this_property": ["HSE06 single point with band energies (10 atoms, 50 k-points, bands at 5 k-points): 25 s on 16 vCPUs (Intel Xeon).", "r²SCAN single point with independent-particle optics (10 atoms, 98 k-points, 78 bands, k·p interpolation between the k-points): 33 s on 4 vCPUs (Intel Xeon).", "r²SCAN single point with independent-particle optics (10 atoms, 98 k-points, 1 k-point for the optics, 20 empty bands): 12 s on 4 vCPUs (Intel Xeon).", "Together these used 9.7 vCPU-minutes."]}}